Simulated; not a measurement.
{"formula": "KEuIrH6", "space_group": "F-43m", "property": "band gap", "method": {"name": "HSE06, without phonons or spin–orbit coupling", "program": "our DFT code", "known_error": "In our tests on three rock-salt chalcogenides of divalent europium, HSE06's gap was 1 to 1.5 eV narrower than the measured one, and we have no test on its other compounds."}, "notes": ["With divalent europium this gap depends on the code: VASP's is usually about 0.3 eV narrower than our DFT code's.", "HSE06 with spin–orbit coupling isn't set up here for magnets.", "Spin–orbit coupling, which is left out, may change this gap.", "The remaining notes are on the crystal's structure and ground state.", "r²SCAN can make the volume of a compound of divalent Eu 5% too small.", "r²SCAN puts europium's filled 4f states too high, so the real gap may be much wider than r²SCAN's.", "The ground state's two gaps alone don't show whether spin–orbit coupling has inverted the bands.", "r²SCAN can choose the wrong magnetic order, or give one to a crystal that really has none."], "structure": {"cell": {"a": 7.679}, "sites": [["K", "4a", 0, 0, 0], ["Eu", "4b", 0.5, 0.5, 0.5], ["Ir", "4c", 0.25, 0.25, 0.25], ["H", "24g", 0.0317, 0.25, 0.25]], "relaxed_in": "r²SCAN", "starting_structure": "a calculated one, made by putting other elements into a structure from the Materials Project or the Crystallography Open Database and relaxing it with the learned potential PET-OMat"}, "values": {"band_gap_eV": 2.39, "gap_type": "direct", "valence_top_at": "X", "conduction_bottom_at": "X", "least_direct_gap_eV": 2.39, "band_gap_with_spin_orbit_eV": null}, "ground_state": {"method": "r²SCAN", "program": "our DFT code", "energy_above_hull_meV_per_atom": 0, "band_gap_eV": 0.4, "band_gap_with_spin_orbit_eV": 0.14, "magnetic_order": "ferromagnetic"}, "notes_on_the_results": {"notes": ["Both edges belong to the majority spin.", "The valence bands are as high at W, to within 0.01 eV."]}, "run_times": {"this_property": ["Our DFT code, HSE06 single point with band energies (9 atoms, 4×4×4 k-mesh, bands at 1 k-point, spin-polarised): 13 s on 16 vCPUs (Intel Xeon)."]}}